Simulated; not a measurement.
{"formula": "La3Ag4Al2", "space_group": "C2/m", "property": "plasma frequency and Fermi velocity", "method": {"name": "r²SCAN", "program": "The DFT code and BoltzTraP2 26.3.1", "known_error": "In our tests on 28 metals, its plasma frequencies missed the measured ones by 13% in the median and were mostly too high, most of all in the magnets Fe and FeSn, at 1.7 and 2.6 times the measured."}, "notes": ["BoltzTraP2 interpolated the bands from 2017 irreducible k-points. The sums over the Fermi surface are at 300 K, without spin–orbit coupling. The plasma frequency is Drude's, unscreened. All electrons are taken to have one mean free path λ, which isn't calculated. Correlations that make electrons heavier are left out."], "structure": {"cell": {"a": 11.262, "b": 4.725, "c": 9.038, "beta": 113.63}, "sites": [["La", "2a", 0, 0, 0], ["La", "4i", 0.3554, 0, 0.3186], ["Ag", "4i", 0.0936, 0, 0.4142], ["Ag", "4i", 0.2821, 0, 0.9354], ["Al", "4i", 0.3526, 0, 0.685]], "relaxed_in": "r²SCAN", "starting_structure": "a calculated one from the Alexandria database"}, "values": {"plasma_frequency_eV": 3.18, "rms_fermi_velocity_1e5_m_per_s": 3.32, "resistivity_times_mean_free_path_1e-16_ohm_m2": 18.4, "lowest_plasma_frequency_eV": 2.62, "highest_plasma_frequency_eV": 3.43, "resistivity_times_mean_free_path_along_best_axis_1e-16_ohm_m2": 16.2, "resistivity_times_mean_free_path_along_worst_axis_1e-16_ohm_m2": 23.8}, "ground_state": {"method": "r²SCAN", "program": "dft", "energy_above_hull_meV_per_atom": 40, "magnetic_order": "none"}, "notes_on_the_results": {"notes": ["The plasma frequency is 3.43 eV along b, 3.42 at 17° from c and 2.62 at 17° from the normal to the bc plane, with a root mean square of 3.18. On their own k-mesh, these sums have 0.86 states per eV and atom at the Fermi level.", "The resistivity times λ is 16.2 × 10⁻¹⁶ Ω m² at 17° from c, 17.0 along b and 23.8 at 17° from the normal to the bc plane, with a harmonic mean of 18.4."]}, "run_times": {"this_property": ["r²SCAN single point with band energies, 8 runs (9 atoms, 240 k-points): from 13 s (bands at 270 k-points) to 44 s (bands at 1,009 k-points) on 16 vCPUs, summing to 3.5 min.", "BoltzTraP2, band interpolation and Boltzmann transport, 4 runs (9 atoms): from 4 s (6 bands, 104 irreducible k-points) to 18 s (7 bands, 2,017 irreducible k-points) on 4 vCPUs (Intel Xeon), summing to 33 s.", "Together these used 59 vCPU-minutes."]}}